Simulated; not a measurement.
{"formula": "NdPtSi", "space_group": "I4_1md", "property": "relaxed structure and formation energy", "method": {"name": "r²SCAN", "program": "our DFT code", "known_error": "On compounds of trivalent lanthanides with 4f in the core in our tests, it missed measured volumes by 1.5% and five formation enthalpies by 0.1 eV per atom on average. Its competing phases and elements may have used one too. Put on one zero, their energies agreed within 0.13 meV per atom in nine of ten, but about one magnetic run in fifty ended in another state."}, "notes": ["A learned potential took the relaxation's first steps, and DFT finished it. No distortion of lower symmetry was looked for, except any that an order of spins or orbitals brings, so the crystal may be unstable against one.", "The values with spin–orbit coupling rest on a further run, with no atom moved. All the others leave it out. In our tests on six compounds, our DFT code and VASP differed by 0.01 eV per atom on average in the coupling's effect on the formation energy. The coupling's change in the states at the Fermi level is from a coarse mesh of k-points, which in our tests left it up to 0.06 per eV per atom off.", "The hull is built from a list of measured and predicted phases of these elements, in the same method. Most of those were relaxed by a learned potential and then loosely by DFT, which in a few left the potential's cell as it was.", "The states at the Fermi level are averaged over about 0.1 eV.", "The formation energy is relative to double hcp Nd, fcc Pt and diamond Si.", "Nd is calculated as trivalent, with its 4f electrons held in the core, so their moment and levels are left out. Its PAW file is pslibrary's, regenerated with an added f projector that was set by agreement with VASP.", "Holding 4f in the core leaves false steps in formation energy from one lanthanide to the next. The energy above the hull mostly cancels these steps. A frozen 4f shell overstates the lanthanides' contraction. In our r²SCAN tests against measured cells, insulators' volumes were typically 2% too large with Pr or Nd and 1 to 2% too small with Dy to Tm, against 0.5% too large with Y, La or Lu.", "Its values with spin–orbit coupling are our DFT code's without it, plus the changes that VASP finds in r²SCAN, since our DFT code can't add it with our PAW files that hold 4f electrons in the core."], "structure": {"cell": {"a": 4.218, "c": 14.387}, "sites": [["Nd", "4a", 0, 0, 0], ["Pt", "4a", 0, 0, 0.4119], ["Si", "4a", 0, 0, 0.5804]], "relaxed_in": "r²SCAN", "before_relaxation": {"source": "a calculated one from the Materials Project", "space_group": "I4_1md", "cell": {"a": 4.212, "c": 14.432}, "sites": [["Nd", "4a", 0, 0, 0], ["Pt", "4a", 0, 0, 0.4123], ["Si", "4a", 0, 0, 0.5805]]}}, "values": {"formation_energy_eV_per_atom": -1.24, "energy_above_hull_meV_per_atom": 0, "band_gap_eV": 0.0, "states_at_fermi_level_per_eV_per_atom": 0.66, "unenhanced_sommerfeld_coefficient_mJ_per_K2_per_mol_of_atoms": 1.57, "density_g_per_cm3": 9.53, "volume_Å3_per_atom": 21.33, "magnetic_order_without_4f_moments": "none", "formation_energy_with_spin_orbit_eV_per_atom": -1.225, "band_gap_with_spin_orbit_eV": 0.0, "states_at_fermi_level_with_spin_orbit_per_eV_per_atom": 0.64, "dimensions_of_bonding": 3, "is_polar": true, "nearest_neighbours_Å": {"Pt–Si": 2.41, "Nd–Pt": 3.14}, "neighbours": {"Nd": "6 Pt (2 at 3.14 and 4 at 3.24 Å) and 6 Si (4 at 3.20 and 2 at 3.23 Å)", "Pt": "3 Si (2 at 2.41 and 1 at 2.42 Å) and 6 Nd (2 at 3.14 and 4 at 3.24 Å)", "Si": "3 Pt (2 at 2.41 and 1 at 2.42 Å) and 6 Nd (4 at 3.20 and 2 at 3.23 Å)"}, "lowest_mixture_of_other_formulas": [{"formula": "Nd3Pt4Si4", "space_group": "Immm", "share_of_atoms": 0.458, "formation_energy_eV_per_atom": -1.199, "structure_is_from": "Alexandria"}, {"formula": "Nd3Pt2Si4", "space_group": "C2/m", "share_of_atoms": 0.375, "formation_energy_eV_per_atom": -1.126, "structure_is_from": "Alexandria"}, {"formula": "NdPt", "space_group": "Pnma", "share_of_atoms": 0.167, "formation_energy_eV_per_atom": -1.251, "structure_is_from": "the Materials Project"}], "energy_above_that_mixture_meV_per_atom": -59}, "measured": ["The measured magnetic order is antiferromagnetic, at low temperature (quoted by Gupta and Suresh, arXiv:1408.3238, 2014). The calculation holds the 4f electrons of Nd in the core, and so leaves out their moments.", "The measured Néel temperature is 3.8 K (quoted by Gupta and Suresh, arXiv:1408.3238, 2014). The calculation holds the 4f electrons of Nd in the core, and so leaves out their moments.", "A real order can be non-collinear, or repeat over a longer distance than any of the few arrangements that are calculated."], "notes_on_the_results": {"notes": ["Estimates put some other structures of this formula higher. They rest partly on a stored DFT result in VASP's r²SCAN, shifted by a fit to the scale of our DFT code's r²SCAN, and partly on a structure that a learned potential relaxed, and DFT didn't. The nearest are in space groups Pnma and C2/m, and are estimated to lie about 75 and 125 meV per atom higher.", "The relaxed crystal is itself among the listed phases, one from the Materials Project, and the Materials Project or the COD lists a sample in its space group.", "No lower state came from starting with parallel or opposed spins."]}, "run_times": {"relaxation_and_ground_state": ["Our DFT code, r²SCAN single point, 8 runs (6 atoms): from 6 s (243 k-points, light settings) to 19 s (243 k-points, spin-polarised, light settings) on 4 vCPUs, summing to 84 s.", "Our DFT code, r²SCAN single point, 2 runs (spin-polarised, light settings): 17 s (12 atoms, 144 k-points) and 37 s (24 atoms, 72 k-points) on 16 vCPUs (AMD EPYC).", "Our DFT code, r²SCAN relaxation (6 atoms, 400 k-points, 5 steps): 11 s on 4 vCPUs (AMD EPYC).", "Our DFT code, r²SCAN single point with band energies (6 atoms, 400 k-points, bands at 172 k-points): 23 s on 4 vCPUs (AMD EPYC)."]}}